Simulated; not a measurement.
{"formula": "SrS", "space_group": "Fm-3m", "property": "surface energy and band edges", "of": {"face": "(2 1 0)", "termination": "SrS, with SrS at 1.34 Å beneath it as cut"}, "method": {"name": "r²SCAN+rVV10 on a slab, with HSE06 for the band edges that are marked so", "program": "dft", "known_error": "In our tests on ten faces, ionisation energies were on average 0.4 eV off in HSE06 and 0.8 in r²SCAN, and up to 1.1 and 1.7 too low (MgO), and seven faces' affinities 0.3 and 0.4 eV off on average, and up to 0.9 and 1.2; the surface energy is untested."}, "notes": ["The cut breaks 14.8 Sr–S (3.01 Å) bonds per nm², for the two new faces together.", "The slab is bare and stoichiometric. A learned potential (PET-OMat) chose its cut and starting positions, from which r²SCAN+rVV10 relaxed it, with its middle held. A reconstruction may have been missed.", "The remaining notes are on the crystal's structure and ground state.", "The gap in r²SCAN+rVV10 is typically 20 to 30% too narrow, by our tests."], "structure": {"cell": {"a": 6.016}, "sites": [["Sr", "4a", 0, 0, 0], ["S", "4b", 0.5, 0.5, 0.5]], "relaxed_in": "r²SCAN+rVV10", "starting_structure": "a measured one from the Crystallography Open Database", "slab": {"atoms": 32, "thickness_A": 21.5, "surface_cell": {"a": 6.02, "b": 7.37, "gamma": 114.1}}}, "values": {"surface_energy_J_per_m2": 0.85, "ionisation_energy_eV": 4.88, "electron_affinity_eV": 2.04, "ionisation_energy_hse06_eV": 5.22, "electron_affinity_hse06_eV": 1.78, "gap_at_face_eV": 2.85, "tensile_surface_stress_averaged_over_directions_N_per_m": 0.5, "outer_atoms_move_out_from_slab_middle_A": {"Sr": -0.11, "S": -0.01}}, "ground_state": {"method": "r²SCAN+rVV10", "program": "dft", "energy_above_hull_meV_per_atom": 0, "magnetic_order": "none"}, "notes_on_the_results": {"notes": ["Another cut of this face gives 0.88 J/m²."]}, "run_times": {"this_property": ["The learned potential PET-OMat, first guess at the structure, which DFT may not use (2 atoms): 9 s on 4 vCPUs (AMD EPYC).", "The learned potential PET-OMat, screening and relaxations of candidate slabs, 3 runs (at most 128 atoms): from 22 s (1 face) to 51 s (8 faces) on 16 vCPUs (AMD EPYC), summing to 2.0 min.", "r²SCAN+rVV10 relaxation in a fixed cell, 2 runs (16 k-points, cell with vacuum): 8 s (10 atoms, 3 steps) and 14 s (14 atoms, 2 steps) on 4 vCPUs (AMD EPYC).", "r²SCAN+rVV10 relaxation in a fixed cell, 8 runs (cell with vacuum): from 7 s (14 atoms, 12 k-points, 4 steps) to 44 s (64 atoms, 6 k-points, 4 steps) on 16 vCPUs (AMD EPYC), summing to 2.5 min.", "r²SCAN+rVV10 single point, 13 runs: from 4 s (2 atoms, 200 k-points) to 40 s (28 atoms, 4 k-points, cell with vacuum) on 4 vCPUs (AMD EPYC), summing to 2.9 min.", "r²SCAN+rVV10 single point, 7 runs (cell with vacuum): from 10 s (24 atoms, 16 k-points) to 45 s (64 atoms, 8 k-points) on 16 vCPUs (AMD EPYC), summing to 2.4 min.", "r²SCAN+rVV10 single point with band energies, 5 runs (cell with vacuum): from 10 s (14 atoms, 25 k-points, bands at 23 k-points) to 94 s (64 atoms, 8 k-points, bands at 14 k-points) on 16 vCPUs (AMD EPYC), summing to 3.1 min.", "r²SCAN+rVV10 single point with band energies, 2 runs (2 atoms, bands at 1 k-point): 5 s (6×6×6 k-mesh) and 5 s (5×5×5 k-mesh) on 4 vCPUs (AMD EPYC).", "HSE06 single point (2 atoms, 6×6×6 k-mesh): 4 s on 16 vCPUs (AMD EPYC).", "HSE06 single point, 5 runs (cell with vacuum): from 19 s (10 atoms, 9 k-points) to 18 min (48 atoms, 2 k-points) on 16 vCPUs (AMD EPYC), summing to 27 min.", "Together these used 10 vCPU-hours.", "These runs were for 5 cuts of its faces together."]}}